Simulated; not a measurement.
{"formula": "InHfTe2", "space_group": "P-3m1", "property": "orbital make-up of the electronic states", "method": {"name": "r²SCAN+rVV10, with Löwdin's projections of the states", "program": "our DFT code", "known_error": "In our tests on 61 crystals, our DFT code and VASP agreed within 0.05 eV on a centre and 1 point on a share nine times in ten, but another choice of orbitals often changes a share by 10 to 60% of itself, and typically moves a centre by 0.1 eV, or by 0.3 for an early metal's d and 0.7 for a metal's p."}, "notes": ["Our DFT code projects the states on free atoms' orbitals, made orthogonal by Löwdin's method, and our own script averages over energy, so counts and shares are approximate.", "A shell's centre is the mean energy of the middle 80% of its filled states, over all its element's atoms, and its marks are the means around their 10% and 90% points. Its count includes its share of the bonds, so a formally empty shell has one too.", "Energies are from the Fermi level, and states are counted down to −17 eV. A shell may have gaps between its marks, so its centre is a mean and needn't be a level. Weight in a distant band can pull a mark far out, and the centre too.", "Densities of states are of both spins, and are converged to about 5%, except beside narrow peaks and in dips. Those at the Fermi level are averaged over about 0.1 eV, so beside a steep edge they take in its tail.", "The rest of the states lies in shells that aren't named, such as most elements' outer s, or in no orbital, as between the atoms. Most metals' empty p shells aren't projected on, so their neighbours' counts and shares take in part of that weight.", "These states are calculated without spin–orbit coupling, which would split Hf 5d, In 5p and Te 5p."], "values": {"filled_shells": {"In 5s": {"electrons_per_atom": 1.8, "centre_eV": -4.36, "lower_mark_eV": -6.7, "upper_mark_eV": -2.1}, "In 5p": {"electrons_per_atom": 1.2, "centre_eV": null, "lower_mark_eV": null, "upper_mark_eV": -0.4}, "Hf 5d": {"electrons_per_atom": 3.0, "centre_eV": null, "lower_mark_eV": null, "upper_mark_eV": -0.5}, "Te 5s": {"electrons_per_atom": 1.7, "centre_eV": -12.01, "lower_mark_eV": -12.7, "upper_mark_eV": -9.0}, "Te 5p": {"electrons_per_atom": 4.3, "centre_eV": -3.64, "lower_mark_eV": -5.8, "upper_mark_eV": -1.9}}, "states_at_the_fermi_level_per_eV_per_atom": 0.36, "mean_states_per_eV_per_atom_in_ranges_from_the_fermi_level": {"−1.5 to 0 eV": 0.24, "−0.3 to 0 eV": 0.35, "0 to 0.3 eV": 0.42, "0 to 1.5 eV": 0.62}, "shares_at_the_fermi_level_percent": {"Hf 5d": 55, "In 5p": 24, "Te 5p": 11, "In 5s": 3, "Te 5s": 2, "the rest": 5}, "states_at_the_fermi_level_per_eV_per_atom_of_its_element": {"In 5s": 0.044, "In 5p": 0.36, "Hf 5d": 0.81, "Te 5s": 0.014, "Te 5p": 0.077}}, "structure": {"cell": {"a": 3.935, "c": 8.766}, "sites": [["In", "1a", 0, 0, 0], ["Hf", "1b", 0, 0, 0.5], ["Te", "2d", "1/3", "2/3", 0.2972]], "relaxed_in": "r²SCAN+rVV10", "starting_structure": "a calculated one from the Alexandria database"}, "ground_state": {"method": "r²SCAN+rVV10", "program": "our DFT code", "energy_above_hull_meV_per_atom": 97, "magnetic_order": "none"}, "notes_on_the_results": {"notes": ["Part of In 5p lies far down, among the s bands, which pull its lower mark down to −11.7 eV, and can pull its centre too, which comes out at −4.47 eV, so neither is given as a value.", "Part of Hf 5d lies far down, among the s bands, which pull its lower mark down to −8.9 eV, and can pull its centre too, which comes out at −3.22 eV, so neither is given as a value.", "Within 1.5 eV of the Fermi level the density of states, per eV and atom and averaged over about 0.1 eV, is highest (0.79) at +0.95 eV. Within 1.5 eV of the Fermi level it is lowest (0.18) at −1.30 eV."]}, "run_times": {"this_property": ["Our DFT code, r²SCAN+rVV10 single point with density of states (4 atoms, 400 k-points, 2,888-point k-mesh for the density of states): 11 s on 16 vCPUs (AMD EPYC)."]}}